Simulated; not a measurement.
{"material": "amorphous SiO₂/largely crystalline HfO₂ with an oxide layer of 75% W and 25% Rb", "family": "dipole layers between amorphous silica and largely crystalline hafnia", "design": {"dopant": "W", "codopant": "Rb", "share": 25}, "added_cations_1e14_per_cm2": {"Rb": 1.81, "W": 5.44}, "method": "Learned potentials made this structure. NEP89 quenched the two films, and PET-MAD relaxed them, and then, with every mass set to 25 u, melted the middle of the stack at 5000 K, held it at 3200 K for 4.5 ps, cooled it to 1400 K in 9 ps and then to 100 K, and relaxed it. r²SCAN at 500 eV (PAW, Γ point, dipole correction) then relaxed it for up to 12 steps, towards 0.12 eV/Å. Atoms tagged 0 stayed where the potentials put them, and those tagged 2 moved as one body. The undoped stacks' and crystalline oxides' values were calculated beforehand in the DFT code, with the same PAW files. A threshold shift is the vacuum step of a blank, which is the same stack with a layer of HfO₂, less this stack's.", "check_against_measurements": "This method missed its check: for six elements, differences between mean shifts were 0.32 V off, where 0.25 was allowed and predicting no change gives 0.44. That supports a large change's direction, and not its size. The other quantities are unchecked. No measured shift was compared for Rb. No measured shift was compared for W.", "limits": "There is no silicon channel, gate metal or fixed charge, and the layer was put at the interface by hand. The potentials have no explicit long-range electrostatics. PET-MAD's energies favour large dipoles more than r²SCAN's do, so it probably exaggerates differences between layers. The slab's free faces can set its gap. The melt's height is fixed by an assumed volume for each oxide, which the added thickness mostly repeats.", "note": "This is one small glass. Its step scatters from glass to glass by 0.6 to 1.2 V, depending on the layer, so only the mean of many is a prediction. A state's shares are as the DFT code divides it among the atoms, and another division would give other shares.", "zero_of_the_shifts": "The blank only adds HfO₂ to HfO₂, which should shift nothing, yet its vacuum step lies 0.26 ± 0.05 V from that of the stack with no layer, for an unknown cause. So the zero of these shifts is unsure by about that much, and those from the blank were mostly more negative than the measured ones.", "threshold_shift_of_all_cells_V": {"mean": -0.943, "standard_error": 0.091, "cells": 125, "mean_from_the_stack_with_no_layer": -0.665}, "r2SCAN": {"vacuum_step_hafnia_less_silica_eV": -0.524, "slab_gap_eV": 2.832, "highest_filled_state_shares": {"O": 0.96, "Si": 0.0, "Hf": 0.04, "W": 0.0, "Rb": 0.0}, "lowest_empty_state_shares": {"O": 0.41, "Si": 0.0, "Hf": 0.02, "W": 0.57, "Rb": 0.0}, "threshold_shift_V": -0.392, "largest_force_left_eV_per_angstrom": 1.083, "dopants": {"Rb": {"effective_coordination_number": 7.43, "oxygen_bond_angstrom": 3.081, "share_of_its_oxygens_on_Si": 0.29, "share_of_its_oxygens_on_Hf": 0.47}, "W": {"effective_coordination_number": 4.64, "oxygen_bond_angstrom": 1.846, "share_of_its_oxygens_on_Si": 0.08, "share_of_its_oxygens_on_Hf": 0.69}}, "Si_O_Si_bridges": 45, "oxygens_on_one_Si": 6, "O_O_bonds": 0}, "structure_from_the_learned_potentials": {"cell_angstrom": [10.5, 10.5, 31.0], "elements": "O O O O O O O O O O Si O O Si O Si O Si Si Si O O Si O Si Si O O O O O O O O O Si Si Si Si O O O O Si Si Si Si O O O O O O Si O Si Si Si O Si Si O O O Si O O O O O O O O O Hf O O Hf O O O O Hf Hf O Hf Hf O O O O O O O Hf Hf Hf O O O Hf O O O O Hf O O O O O Hf Hf O O O O Hf O O O Hf Hf O O Hf Hf O O O Hf O Hf O O Hf Hf O Hf O Hf O O O O O O W O O O O Rb W O O O W W O W Rb O O O O O O O O W", "tags": "111111010110011001101100110001111110100000001100101011010100010101000000212212122222111121121111122112211112221212222211212122112222211111212211111111111111111111111111111", "positions_angstrom": [[8.669, 3.684, 14.748], [5.896, 5.32, 12.453], [9.345, 10.17, 11.027], [1.35, 0.163, 10.401], [9.853, 3.778, 10.467], [3.943, 1.136, 18.386], [4.453, 9.65, 7.026], [0.62, 0.237, 12.903], [8.537, 1.467, 6.577], [9.396, 6.248, 11.392], [4.677, 4.468, 11.811], [7.376, 3.233, 5.264], [0.946, 4.693, 7.266], [4.866, 1.22, 12.038], [5.586, 0.298, 10.903], [6.876, 3.673, 9.188], [5.668, 2.308, 6.789], [6.993, 0.272, 14.255], [0.936, 3.515, 10.594], [7.638, 4.477, 6.305], [7.498, 4.734, 10.23], [7.0, 2.109, 9.635], [7.037, 1.801, 6.05], [3.736, 7.984, 9.085], [1.688, 0.868, 11.829], [10.378, 10.27, 9.787], [4.227, 7.091, 6.678], [0.634, 2.072, 6.858], [2.06, 8.692, 7.16], [9.857, 8.447, 12.928], [3.466, 4.42, 12.901], [4.177, 5.411, 10.528], [8.412, 0.172, 13.434], [1.527, 4.912, 11.212], [2.15, 6.674, 13.198], [10.15, 5.696, 7.29], [8.98, 7.089, 12.726], [1.544, 3.213, 7.596], [5.978, 0.838, 9.437], [6.539, 0.26, 5.673], [0.088, 8.867, 8.992], [5.784, 6.479, 8.655], [7.687, 3.846, 7.803], [4.573, 2.698, 7.915], [5.95, 6.97, 12.55], [4.71, 6.847, 9.849], [0.469, 8.68, 7.41], [9.09, 5.178, 6.165], [5.293, 7.58, 11.174], [5.279, 3.87, 8.83], [5.302, 7.418, 13.934], [10.352, 9.984, 6.634], [5.008, 2.842, 11.68], [9.663, 10.026, 12.616], [9.738, 0.863, 8.764], [2.005, 5.078, 12.756], [5.798, 6.813, 7.048], [9.072, 5.181, 10.229], [4.536, 1.378, 8.871], [9.944, 0.983, 7.164], [3.575, 8.362, 7.496], [7.46, 7.535, 12.52], [6.461, 5.6, 6.219], [1.305, 2.431, 11.719], [6.073, 9.755, 6.889], [5.671, 0.755, 13.381], [9.519, 5.755, 8.783], [6.605, 8.215, 6.737], [3.15, 3.108, 7.255], [6.627, 10.364, 8.305], [1.504, 2.949, 9.183], [10.481, 7.232, 6.893], [4.601, 1.338, 23.918], [2.932, 8.05, 21.765], [1.099, 8.06, 25.308], [1.096, 9.314, 23.725], [2.561, 2.756, 21.629], [6.348, 5.475, 24.207], [6.61, 0.77, 17.952], [1.101, 6.588, 23.92], [6.347, 4.1, 25.678], [8.095, 9.316, 23.725], [9.848, 5.477, 24.208], [4.601, 2.808, 25.309], [6.255, 9.116, 19.539], [1.09, 4.029, 21.667], [10.209, 4.987, 15.143], [1.702, 4.037, 16.759], [8.098, 6.591, 23.918], [10.03, 2.768, 21.856], [2.751, 0.104, 22.111], [1.102, 4.062, 23.728], [6.38, 10.238, 22.084], [0.966, 0.456, 20.273], [2.784, 6.578, 20.344], [1.222, 9.27, 21.579], [3.06, 1.224, 20.337], [2.85, 1.66, 25.735], [2.848, 4.101, 25.686], [1.128, 7.856, 20.013], [8.14, 4.082, 21.548], [9.844, 1.662, 25.735], [2.85, 6.912, 25.736], [8.13, 5.466, 20.056], [4.061, 9.926, 20.068], [6.73, 7.025, 19.466], [4.722, 9.375, 16.995], [6.348, 9.352, 25.683], [8.099, 1.343, 23.909], [4.599, 6.59, 23.916], [6.538, 7.139, 17.424], [9.846, 0.226, 24.208], [4.46, 3.782, 21.602], [6.347, 6.909, 25.735], [9.848, 6.911, 25.734], [4.605, 9.315, 23.723], [4.596, 4.063, 23.727], [2.848, 0.226, 24.208], [4.74, 7.089, 20.153], [9.807, 5.326, 22.083], [1.098, 1.338, 23.925], [4.922, 8.806, 21.537], [4.6, 8.06, 25.307], [9.759, 0.136, 22.104], [2.849, 9.353, 25.677], [8.099, 2.81, 25.304], [5.618, 7.957, 15.884], [3.891, 4.572, 19.791], [8.099, 4.068, 23.722], [6.353, 1.659, 25.732], [8.098, 8.06, 25.309], [9.847, 4.103, 25.679], [6.351, 0.223, 24.207], [2.836, 5.308, 22.058], [10.225, 2.444, 19.217], [9.93, 6.695, 20.473], [8.057, 9.184, 21.48], [6.279, 4.679, 21.979], [1.099, 2.811, 25.312], [2.776, 6.2, 18.2], [2.85, 5.473, 24.212], [9.844, 9.353, 25.68], [8.565, 7.919, 19.624], [2.111, 2.883, 18.858], [9.175, 6.246, 14.071], [4.419, 4.154, 17.019], [4.833, 2.081, 20.83], [9.601, 1.329, 20.579], [7.994, 2.31, 20.648], [3.673, 7.061, 15.861], [9.341, 1.618, 17.009], [1.022, 4.406, 13.836], [9.267, 9.354, 17.298], [5.243, 10.342, 18.444], [6.725, 7.673, 21.588], [9.879, 8.11, 21.874], [6.781, 9.428, 15.113], [3.106, 4.45, 18.071], [0.611, 2.66, 17.58], [1.273, 1.293, 16.772], [8.135, 2.748, 16.228], [3.712, 1.628, 15.509], [7.144, 3.671, 17.26], [3.276, 0.819, 12.244], [7.073, 1.529, 15.299], [9.812, 3.972, 16.899], [0.796, 6.733, 15.784], [2.104, 9.12, 14.858], [8.647, 10.477, 19.898], [0.997, 5.296, 20.107], [2.217, 7.418, 14.922]]}, "structure_after_r2SCAN": {"cell_angstrom": [10.5, 10.5, 31.0], "elements": "O O O O O O O O O O Si O O Si O Si O Si Si Si O O Si O Si Si O O O O O O O O O Si Si Si Si O O O O Si Si Si Si O O O O O O Si O Si Si Si O Si Si O O O Si O O O O O O O O O Hf O O Hf O O O O Hf Hf O Hf Hf O O O O O O O Hf Hf Hf O O O Hf O O O O Hf O O O O O Hf Hf O O O O Hf O O O Hf Hf O O Hf Hf O O O Hf O Hf O O Hf Hf O Hf O Hf O O O O O O W O O O O Rb W O O O W W O W Rb O O O O O O O O W", "tags": "111111010110011001101100110001111110100000001100101011010100010101000000212212122222111121121111122112211112221212222211212122112222211111212211111111111111111111111111111", "positions_angstrom": [[8.997, 3.67, 14.69], [5.888, 5.386, 12.408], [9.289, 10.123, 10.969], [1.314, 0.194, 10.415], [9.851, 3.784, 10.47], [3.231, 1.42, 18.042], [4.453, 9.65, 7.026], [0.492, 0.338, 12.857], [8.537, 1.467, 6.577], [9.39, 6.27, 11.381], [4.644, 4.543, 11.798], [7.376, 3.233, 5.264], [0.946, 4.693, 7.266], [4.823, 1.301, 12.036], [5.578, 0.363, 10.931], [6.876, 3.673, 9.188], [5.668, 2.308, 6.789], [6.961, 0.397, 14.224], [0.938, 3.542, 10.585], [7.638, 4.477, 6.305], [7.499, 4.735, 10.224], [7.002, 2.108, 9.623], [7.037, 1.801, 6.05], [3.736, 7.984, 9.085], [1.644, 0.915, 11.839], [10.366, 10.267, 9.781], [4.227, 7.091, 6.678], [0.634, 2.072, 6.858], [2.06, 8.692, 7.16], [9.843, 8.47, 12.903], [3.425, 4.59, 12.88], [4.158, 5.432, 10.483], [8.299, 0.147, 13.322], [1.528, 4.968, 11.109], [2.168, 6.931, 12.832], [10.15, 5.696, 7.29], [8.9, 7.152, 12.662], [1.544, 3.213, 7.596], [5.978, 0.838, 9.437], [6.539, 0.26, 5.673], [0.088, 8.867, 8.992], [5.784, 6.479, 8.655], [7.687, 3.846, 7.803], [4.573, 2.698, 7.915], [5.938, 7.04, 12.492], [4.695, 6.858, 9.831], [0.469, 8.68, 7.41], [9.09, 5.178, 6.165], [5.228, 7.627, 11.142], [5.279, 3.87, 8.83], [5.299, 7.504, 13.865], [10.352, 9.984, 6.634], [4.93, 2.919, 11.662], [9.59, 10.044, 12.559], [9.738, 0.863, 8.764], [1.99, 5.296, 12.631], [5.798, 6.813, 7.048], [9.07, 5.186, 10.234], [4.536, 1.378, 8.871], [9.944, 0.983, 7.164], [3.575, 8.362, 7.496], [7.421, 7.654, 12.335], [6.461, 5.6, 6.219], [1.321, 2.492, 11.731], [6.073, 9.755, 6.889], [5.653, 0.994, 13.413], [9.519, 5.755, 8.783], [6.605, 8.215, 6.737], [3.15, 3.108, 7.255], [6.627, 10.364, 8.305], [1.504, 2.949, 9.183], [10.481, 7.232, 6.893], [4.043, 1.923, 23.681], [2.351, 8.661, 21.608], [0.54, 8.644, 25.07], [0.538, 9.898, 23.487], [2.017, 3.333, 21.33], [5.789, 6.06, 23.97], [5.918, 1.398, 17.661], [0.543, 7.173, 23.682], [5.789, 4.685, 25.44], [7.536, 9.9, 23.487], [9.29, 6.061, 23.97], [4.042, 3.393, 25.072], [5.796, 9.63, 19.177], [0.474, 4.517, 21.349], [10.172, 5.348, 15.131], [1.176, 4.854, 16.687], [7.54, 7.176, 23.68], [9.354, 3.237, 21.871], [2.186, 0.714, 21.836], [0.543, 4.647, 23.49], [5.838, 10.845, 21.837], [0.388, 1.06, 19.964], [2.235, 7.216, 20.19], [0.661, 9.876, 21.358], [2.6, 1.791, 20.053], [2.292, 2.245, 25.498], [2.29, 4.686, 25.448], [0.573, 8.498, 19.811], [7.591, 4.652, 21.31], [9.285, 2.246, 25.497], [2.292, 7.496, 25.498], [7.616, 6.066, 19.871], [3.648, 10.509, 19.889], [6.196, 7.563, 19.364], [4.336, 9.707, 16.725], [5.79, 9.936, 25.446], [7.54, 1.928, 23.672], [4.04, 7.175, 23.679], [6.098, 7.424, 17.337], [9.288, 0.81, 23.971], [3.888, 4.382, 21.371], [5.789, 7.494, 25.497], [9.29, 7.496, 25.496], [4.046, 9.899, 23.485], [4.037, 4.648, 23.489], [2.29, 0.81, 23.97], [4.204, 7.731, 20.037], [9.276, 5.858, 21.825], [0.539, 1.923, 23.687], [4.378, 9.391, 21.4], [4.042, 8.644, 25.07], [9.24, 0.724, 21.87], [2.29, 9.937, 25.439], [7.54, 3.394, 25.066], [5.311, 8.216, 15.764], [3.505, 5.293, 19.563], [7.54, 4.652, 23.484], [5.795, 2.243, 25.495], [7.539, 8.645, 25.071], [9.288, 4.688, 25.442], [5.792, 0.808, 23.97], [2.253, 5.849, 21.815], [10.206, 3.488, 19.559], [9.406, 7.296, 20.292], [7.535, 9.783, 21.282], [5.724, 5.256, 21.714], [0.54, 3.396, 25.074], [2.336, 6.972, 18.028], [2.291, 6.058, 23.975], [9.285, 9.938, 25.442], [8.026, 8.518, 19.494], [1.93, 3.548, 18.564], [8.898, 6.31, 14.017], [4.011, 5.014, 16.743], [4.302, 2.725, 20.48], [9.145, 1.968, 20.397], [7.629, 3.075, 20.073], [3.372, 7.33, 15.545], [8.862, 2.38, 17.627], [1.003, 4.814, 13.792], [8.72, 10.016, 17.275], [4.691, 10.78, 18.163], [6.182, 8.298, 21.429], [9.344, 8.677, 21.71], [6.629, 9.6, 15.1], [2.735, 5.237, 17.862], [0.192, 3.428, 17.677], [0.674, 2.136, 16.651], [8.016, 3.117, 16.133], [3.71, 2.502, 15.449], [6.666, 4.105, 16.436], [3.244, 0.855, 12.219], [7.374, 1.584, 15.272], [9.341, 4.62, 16.927], [0.536, 7.318, 15.337], [2.236, 9.508, 14.336], [8.13, 11.125, 19.755], [0.513, 5.93, 19.875], [2.044, 7.811, 14.489]]}, "run_times": ["melt and quench of 2 cells with the learned potential PET-MAD, 64 runs (171 atoms): 2,789 to 5,677 s each on 4 vCPUs (AMD EPYC, Intel Xeon).", "r²SCAN relaxation, 128 runs (171 atoms): 146 to 1,477 s each on 16 vCPUs (AMD EPYC, Intel Xeon).", "HSE06 single point, 4 runs (171 atoms): 483 to 1,180 s each on 16 vCPUs (AMD EPYC, Intel Xeon)."]}